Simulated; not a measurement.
{"formula": "NiAu2InO6", "space_group": "C2/c", "property": "dielectric response", "method": {"name": "r²SCAN+U (U = 2.4 eV on Ni) finite displacements for the vibrations and the Born charges, by forces and Berry phases, and HSE06 perturbation theory for the electronic permittivity, at 0 K, in its magnetic order", "program": "dft", "known_error": "In our tests of this method on magnetic insulators in which HSE06 gave a value, most of them with a U, the electronic permittivity was typically 5% from the measured one (12 crystals, whose mean errors reached 10%), and the static one typically 7% (15, many measured at room temperature, whose mean errors reached 21%)."}, "notes": ["Perturbation theory here doesn't take r²SCAN with spin, so the electronic permittivity is HSE06's, on the same structure.", "The indices and the reflectance, at normal incidence, hold well below the gap and above the vibrations, and the polarisability is by Clausius and Mossotti's relation. A single permittivity is a mean over directions, and the single index and the reflectance follow from the mean electronic permittivity. The principal indices are listed lowest first, and the birefringence is their spread.", "Tensors have x along a and y in the plane of a and b, and a Born tensor is that of the atom at its site's listed position, with a row for each direction of the field. An element's sites are numbered in the structure's order.", "The listed frequencies are harmonic, at Γ and transverse, with each degenerate set given once. Stability away from Γ wasn't calculated.", "The values leave out spin–orbit coupling.", "The remaining notes are on the crystal's structure and ground state.", "In our tests on oxides, the gap in r²SCAN with a U missed measured ones by 0.5 eV on average, and was about as often too wide as too narrow.", "r²SCAN+U can choose the wrong magnetic order, or give one to a crystal that really has none."], "caution": "Some of these results are doubtful; see the notes after them.", "values": {"static_permittivity": 11.5, "electronic_permittivity": 6.74, "ionic_permittivity": 4.72, "refractive_index": 2.6, "principal_refractive_indices": [2.157, 2.776, 2.803], "birefringence": 0.647, "reflectance_below_the_gap": 0.197, "electronic_polarisability_Å3_per_formula_unit": 18.6, "static_permittivity_tensor": [[11.3, 0, 0.27], [0, 14.2, 0], [0.27, 0, 8.9]], "electronic_permittivity_tensor": [[7.81, 0, 0.4], [0, 7.71, 0], [0.4, 0, 4.7]], "born_charges_e": [{"site": "Ni", "mean": 2.27, "tensor": [[1.95, 0, -1.0], [0, 2.51, 0], [-0.39, 0, 2.36]]}, {"site": "Au", "mean": 1.92, "tensor": [[2.42, -0.85, 0.67], [-1.06, 2.43, 0.32], [0.55, 0.37, 0.9]]}, {"site": "In", "mean": 3.52, "tensor": [[3.68, 0, 0.15], [0, 3.23, 0], [0.34, 0, 3.66]]}, {"site": "O1", "mean": -1.57, "tensor": [[-2.1, -0.89, -0.29], [-0.71, -1.13, -0.23], [-0.47, 0.19, -1.48]]}, {"site": "O2", "mean": -1.64, "tensor": [[-2.27, -0.67, -0.24], [-0.81, -1.3, 0.04], [-0.38, 0.12, -1.36]]}, {"site": "O3", "mean": -1.6, "tensor": [[-0.87, -0.09, 0.29], [-0.16, -2.87, 0.05], [0.33, 0.01, -1.05]]}], "infrared_active_frequencies_cm-1": [97, 110, 123, 153, 154, 168, 196, 207, 221, 241, 261, 275, 353, 358, 392, 455, 455, 505, 505, 568, 605, 621, 628, 658, 666, 735, 743], "permittivity_that_each_adds": [1.39, 0.13, 0.48, 0.0, 0.52, 0.0, 0.01, 0.0, 0.32, 0.03, 0.22, 0.03, 0.11, 0.05, 0.01, 0.02, 0.05, 0.29, 0.0, 0.08, 0.05, 0.26, 0.1, 0.25, 0.16, 0.15, 0.0], "other_optical_frequencies_cm-1": [72, 89, 99, 106, 108, 132, 147, 158, 171, 184, 214, 242, 253, 265, 299, 343, 366, 380, 416, 444, 525, 550, 554, 607, 632, 660, 685, 691, 741, 745], "highest_polar_longitudinal_frequency_cm-1": 767}, "structure": {"cell": {"a": 11.729, "b": 7.213, "c": 5.767, "beta": 103.47}, "sites": [["Ni", "4e", 0, 0.1113, 0.25], ["Au", "8f", 0.247, 0.363, 0.2502], ["In", "4e", 0, 0.6642, 0.25], ["O", "8f", 0.077, 0.3064, 0.1314], ["O", "8f", 0.084, 0.0788, 0.6315], ["O", "8f", 0.1781, 0.3863, 0.7213]], "relaxed_in": "r²SCAN+U (U = 2.4 eV on Ni)", "starting_structure": "a calculated one from the Alexandria database"}, "ground_state": {"method": "r²SCAN+U", "program": "dft", "energy_above_hull_meV_per_atom": 59, "magnetic_order": "antiferromagnetic"}, "notes_on_the_results": {"notes": ["Of the 4.72 that the ions add to the mean permittivity, 1.39 comes from the vibration at 97 cm⁻¹ (kinetic energy 55% In and 37% Au), 0.52 from that at 154 cm⁻¹ (43% In, 31% Au, 14% O and 12% Ni) and 0.48 from that at 123 cm⁻¹ (48% In, 33% Au and 13% Ni). The polar vibrations' mean frequency, weighted by what each adds and taken over inverse squares, is 143 cm⁻¹.", "The lowest optical vibration's kinetic energy is 79% Au and 15% O, and the highest one's 100% O.", "Where the gap without exact exchange is narrow or closed, as it is here, HSE06's electronic permittivity can be far off.", "The structure's symmetry forbids piezoelectricity.", "A comparison in PBEsol, with a U of 6.2 eV on Ni, on the crystal relaxed again, gave no result. In PBEsol+U the crystal has no gap, so it screens a steady field completely. That relaxation, and any run in PBEsol with phonons or Berry phases, count in this record's times, but not in its values.", "The remaining notes are on the crystal's structure and ground state.", "The crystal's relaxation moved far from the starting structure."]}, "run_times": {"this_property": ["r²SCAN+U finite-difference Γ-point phonons with their ground state (40 atoms, 60 k-points, spin-polarised): 16 min on 16 vCPUs (AMD EPYC).", "r²SCAN+U single point with Berry-phase polarisation, 31 runs (40 atoms, 140 k-points, spin-polarised): 92 s to 9.0 min each on 16 vCPUs, summing to 2.2 h.", "HSE06 single point (40 atoms, 24 k-points, spin-polarised): 34 min on 16 vCPUs (Intel Xeon).", "HSE06 DFPT permittivity and Born charges with their ground state (40 atoms, 24 k-points, further k-points of its own for the field's response, spin-polarised): 19 min on 32 vCPUs (AMD EPYC).", "PBEsol+U single point, 3 runs (40 atoms, spin-polarised): from 16 s (24 k-points) to 2.1 min (192 k-points) on 16 vCPUs (Intel Xeon), summing to 2.8 min.", "PBEsol+U search for the lowest filling of the orbitals (40 atoms, 6 k-points, spin-polarised, light settings): 69 s on 4 vCPUs (Intel Xeon).", "PBEsol+U relaxation, 2 runs (40 atoms, spin-polarised): 60 s (90 k-points, 3 steps) and 2.0 min (40 k-points, 14 steps) on 16 vCPUs (Intel Xeon).", "PBEsol+U single point with band energies (40 atoms, 192 k-points, bands at 168 k-points, spin-polarised): 4.1 min on 16 vCPUs (Intel Xeon).", "Together these used 61 vCPU-hours."]}}